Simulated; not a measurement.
{"formula": "EuB2O4", "space_group": "Pbcn", "property": "lattice thermal conductivity", "of": {"temperature_K": 300}, "method": {"name": "the phonons' Boltzmann equation with three-phonon, four-phonon and isotope scattering but none by spins, and wave-like tunnelling between branches, on forces from r²SCAN", "program": "The DFT code, and phono3py 4.13, with our own scripts for the force constants, the four-phonon rates and the isotopes' scattering", "known_error": "In our test of r²SCAN near 300 K on 44 crystals that are bonded in three dimensions, it lay typically 13% above single crystals' measured values and 50% above polycrystals', and one in ten was off by a factor of 2. None of those was a metal or a magnet, or held hydrogen. Our first tests had four-phonon rates from the quartic constants alone. With this record's method, on r²SCAN's or r²SCAN+rVV10's forces from the DFT code, 68 crystals' conductivities near 300 K lay a median of 12% above their measured values, and missed them by a factor of 1.3 on average. Most of those have no molecular ion."}, "notes": ["The conductivity is a mean over directions, for the perfect lattice as it is at 0 K, whether or not that survives to this temperature.", "The force constants were fitted to the forces in 50 randomly displaced supercells, with Born charges found by perturbation theory with PBEsol+U, on the crystal as relaxed in that, with a U of 8.8 eV on Eu.", "The forces are those of the ferromagnetic state that was calculated, at 0 K. Heat that the spins carry is left out, and so is their scattering of phonons. That scattering would lower the lattice's part, above all where the spins are disordered. In our test at 300 K, MnF₂, MnO and MnTe, and NiO and Fe₂O₃ with a U, came out at 0.7 to 1.4 times their measured conductivities, but Cr₂O₃ at 3.4 times.", "The strongest bonds set the cubic forces' share, which says little of a loosely held atom.", "The carriers' medians are weighted by the heat that each mode carries, and that of the free path needn't be the product of the other two. These medians follow whichever modes still carry the heat, so more scattering can raise them.", "The carriers' speed along a direction is only its part that way, and the figures that name no direction are of the mean.", "Branches are counted from the lowest at each wavevector.", "The phonons' mesh has 189 wavevectors, and a listed mode's share of the heat is that of all its equivalent wavevectors together. The modes nearest Γ also stand for the longer waves that the mesh misses, so their shares, and those of the lowest frequencies, depend on the mesh.", "Tunnelling between branches is in the conductivity, and is left out of the shares of the heat and of the medians.", "An element's sites are numbered in the order in which the structure lists them.", "The heat capacity and the diffusivity too are the vibrations' alone.", "Wavevectors q are in the reciprocal axes of the conventional cell.", "The remaining notes are on the crystal's structure and ground state.", "r²SCAN can make the volume of a compound of divalent Eu 5% too small.", "r²SCAN puts europium's filled 4f states too high, so the real gap may be much wider than r²SCAN's.", "r²SCAN can choose the wrong magnetic order, or give one to a crystal that really has none."], "caution": "The crystal's structure or ground state is in some doubt; see the notes after the results.", "structure": {"cell": {"a": 12.044, "b": 4.34, "c": 6.533}, "sites": [["Eu", "4c", 0, 0.2373, 0.25], ["B", "8d", 0.1944, 0.3281, 0.6271], ["O", "8d", 0.0911, 0.2329, 0.5949], ["O", "8d", 0.2111, 0.3525, 0.1479]], "relaxed_in": "r²SCAN", "starting_structure": "a measured one from the Crystallography Open Database"}, "values": {"conductivity_W_per_m_K": 5.3, "conductivity_by_axis_W_per_m_K": {"a": 3.0, "b": 11, "c": 2.3}, "isotopically_pure_conductivity_W_per_m_K": 5.6, "conductivity_in_100_nm_grains_W_per_m_K": 4.5, "conductivity_by_axis_within_one_100_nm_grain_W_per_m_K": {"a": 2.2, "b": 9.9, "c": 1.6}, "frequency_below_which_heat_is_carried_in_100_nm_grains_cm-1": {"50%": 386, "90%": 866}, "percent_of_heat_by_the_lowest_three_branches_in_100_nm_grains": 22, "lattice_thermal_diffusivity_mm2_per_s": 2.6, "isochoric_heat_capacity_MJ_per_m3_K": 2.07, "heat_carriers": {"median_free_path_nm": 8.5, "median_speed_km_per_s": 3.9, "median_lifetime_ps": 1.6, "percent_of_heat_capacity_that_carries_half_the_heat": 5.9}, "heat_carriers_along_the_best_direction": {"median_speed_km_per_s": 4.7, "median_lifetime_ps": 1.1, "percent_of_heat_capacity_that_carries_half_the_heat": 4.8}, "heat_carriers_along_the_worst_direction": {"median_speed_km_per_s": 1.6, "median_lifetime_ps": 14, "percent_of_heat_capacity_that_carries_half_the_heat": 0.4}, "frequency_below_which_heat_is_carried_cm-1": {"50%": 203, "90%": 823}, "percent_of_heat_by_frequency_cm-1": {"0 to 100": 43, "100 to 200": 6, "200 to 300": 2, "300 to 400": 10, "400 to 500": 2, "500 to 600": 12, "600 to 700": 10, "700 to 800": 3, "800 to 900": 3, "900 to 1000": 4, "over 1000": 3}, "percent_of_heat_by_branch": {"1": 11, "2": 8, "3": 8, "4": 9, "5": 2, "6": 1, "7 to 84": 62}, "modes_that_carry_the_most_heat": [{"branch": 4, "at": "q = (1/3, 0, 1/7)", "equivalent_wavevectors": 4, "frequency_cm-1": 61, "speed_km_per_s": 5.2, "lifetime_ps": 12, "percent_of_heat": 2.9}, {"branch": 4, "at": "q = (1/3, 0, 0)", "equivalent_wavevectors": 2, "frequency_cm-1": 57, "speed_km_per_s": 5.8, "lifetime_ps": 13, "percent_of_heat": 2.5}, {"branch": 3, "at": "q = (0, 0, 1/7)", "equivalent_wavevectors": 2, "frequency_cm-1": 27, "speed_km_per_s": 3.6, "lifetime_ps": 50, "percent_of_heat": 2.4}, {"branch": 2, "at": "q = (0, 0, 1/7)", "equivalent_wavevectors": 2, "frequency_cm-1": 15, "speed_km_per_s": 2.0, "lifetime_ps": 100, "percent_of_heat": 1.5}, {"branch": 1, "at": "q = (1/3, 0, 0)", "equivalent_wavevectors": 2, "frequency_cm-1": 21, "speed_km_per_s": 2.0, "lifetime_ps": 54, "percent_of_heat": 1.3}, {"branch": 3, "at": "q = (1/3, 1/9, 1/7)", "equivalent_wavevectors": 8, "frequency_cm-1": 48, "speed_km_per_s": 2.5, "lifetime_ps": 11, "percent_of_heat": 1.0}, {"branch": 1, "at": "q = (1/3, 1/9, 1/7)", "equivalent_wavevectors": 8, "frequency_cm-1": 33, "speed_km_per_s": 2.1, "lifetime_ps": 15, "percent_of_heat": 1.0}, {"branch": 4, "at": "q = (0, 1/9, 1/7)", "equivalent_wavevectors": 4, "frequency_cm-1": 58, "speed_km_per_s": 4.6, "lifetime_ps": 6.0, "percent_of_heat": 1.0}], "heat_capacity_weighted_anharmonic_linewidth_percent_of_frequency": 2.7, "cubic_forces_at_classical_thermal_displacements_percent_of_harmonic": 14, "four_phonon_percent_of_heat_carrying_phonons_scattering": 12, "tunnelling_percent_of_conductivity": 4}, "ground_state": {"method": "r²SCAN", "program": "dft", "energy_above_hull_meV_per_atom": 11, "magnetic_order": "ferromagnetic", "kind_of_order_is_decided_in_this_method": false}, "notes_on_the_results": {"notes": ["The isotopes' scattering is by Tamura's formula, with each atom's density of modes from our own sum over 11,904 wavevectors, in place of phono3py's widths.", "The four-phonon rates are our own sum of the golden rule. Beside the quartic constants, their amplitude has the cubic ones in second order, which cancel much of the quartic term where stiff bonds swing.", "Resonances, which the three-phonon rates already count, are subtracted from the four-phonon ones, and a rate that then falls below zero is set to zero.", "The conductivity along a may not be converged, since the mesh of phonons has no more wavevectors along a than the coarser one that checks it.", "The conductivity would be 15% higher without four-phonon scattering, and 3% lower in the relaxation-time approximation.", "Our own correction for the longest sound waves, which phono3py's mesh samples poorly, gives 8% of the conductivity.", "The grains' walls are taken to scatter every phonon. The conductivity in grains includes 0.24 W/(m K) of tunnelling, which was calculated again with the walls' scattering added to the modes' widths. The values by axis within one grain include tunnelling.", "Tunnelling isn't calculated again for the mean values without four-phonon scattering and with one isotope of each element, but is held at 0.24 W/(m K).", "By the fitted force constants, the lowest optical mode at Γ is 41 cm⁻¹, moving the atoms mostly along c, with 83% of its kinetic energy on Eu and 15% on O (14% on O1); and the lowest mode of the waves that double the cell, at q = (1/2, 0, 0), is 30 cm⁻¹, moving the atoms mostly along c, with 72% of its kinetic energy on Eu and 22% on O (14% on O1). Under 40 cm⁻¹ the fit can be off by tens of cm⁻¹, and can hide a weak instability. A mode can be low because its atoms are heavy, so these shares needn't show which atom is held most loosely.", "A separate calculation of its harmonic spectrum, by frozen waves, found no imaginary mode at its own wavevectors.", "The remaining notes are on the crystal's structure and ground state.", "Going by its formulas, the lowest mixture of competing phases holds more trivalent Eu than the crystal does. r²SCAN binds that ion too weakly, and so puts the crystal too low against that mixture.", "The magnetic order is undecided, since the lowest states are too close to rank with confidence.", "The gap depends on the order: in r²SCAN and on the same k-points, another state, with opposed spins and no net moment, has a gap that is 0.09 eV wider."]}, "run_times": {"this_property": ["Drawing of randomly displaced supercells: 4 s on 4 vCPUs (AMD EPYC).", "r²SCAN single point, 54 runs (spin-polarised): from 69 s (84 atoms, 24 k-points) to 6.8 min (140 atoms, 36 k-points) on 16 vCPUs (AMD EPYC), summing to 2.2 h.", "PBEsol+U single point, 2 runs (28 atoms, spin-polarised): 12 s (24 k-points) and 1.7 min (126 k-points) on 4 vCPUs.", "PBEsol+U relaxation (28 atoms, 24 k-points, spin-polarised, 6 steps): 36 s on 4 vCPUs (Intel Xeon 6975P-C).", "PBEsol+U single point with band energies, 2 runs (28 atoms, 126 k-points, spin-polarised): 32 s (bands at 14 k-points) and 3.3 min (bands at 69 k-points) on 4 vCPUs (Intel Xeon).", "PBEsol+U DFPT permittivity and Born charges with their ground state (28 atoms, 24 k-points, further k-points of its own for the field's response, spin-polarised): 45 s on 16 vCPUs (AMD EPYC).", "phono3py and our own script, phonon Boltzmann transport with three-phonon scattering and randomly sampled four-phonon processes, after a fit of force constants to given forces (28 atoms, 189 three-phonon q-points): 20 min on 16 vCPUs (AMD EPYC).", "Together these used 41 vCPU-hours."]}}